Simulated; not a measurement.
{"formula": "ZrZn2Ga", "space_group": "P4/mmm", "property": "optical response and colour of a metal", "method": {"name": "r²SCAN", "program": "dft", "known_error": "In our tests on 21 metals, its reflectance near 633 nm missed the measured one by 4 percentage points in the median, but by 19 to 28 in copper, TiN and AuAl₂, and in an earlier test by 38 in VN."}, "notes": ["The spectrum is that of independent particles, without local fields or spin–orbit coupling. The free electrons' damping isn't calculated, but taken as 0.1 eV. The transitions between bands are smeared by 0.1 eV, and their lifetimes, which would smooth peaks and dips, are left out.", "A reflectance is a flat surface's at normal incidence, and the colour is that of its mirror reflection in daylight. They and ε are means over polarisations. The film is free-standing and has that mean ε, and the sunlight is AM1.5G. The sphere is far smaller than the wavelength, and a value for a range is a mean over photon energy. The dip is the lowest clear local minimum from 390 to 750 nm, and its place is only rough.", "The lowest plasmon is taken as the first energy at which ε₁ rises through zero with an ε₂ under 2, or under 5 if that zero is sharp. The strongest peak of energy loss can lie far higher. Over 8 eV ε₁ often grazes zero, so the plasmon can be many eV wide, and another zero could have counted. Its energy hasn't been tested against measurement."], "structure": {"cell": {"a": 3.99, "c": 4.119}, "sites": [["Zr", "1a", 0, 0, 0], ["Zn", "2e", 0, 0.5, 0.5], ["Ga", "1c", 0.5, 0.5, 0]], "relaxed_in": "r²SCAN", "starting_structure": "a calculated one, made by putting other elements into a structure from the Materials Project or the Crystallography Open Database and relaxing it with the learned potential PET-OMat"}, "values": {"unscreened_plasma_energy_of_free_electrons_eV": 5.05, "least_unscreened_plasma_energy_over_polarisations_eV": 4.65, "polarisation_of_plasmon_and_onset": "across c", "lowest_plasmon_eV": 14.9, "interband_onset_eV": null, "reflectance_percent": {"450 nm": 51, "550 nm": 48, "633 nm": 41, "650 nm": 41}, "permittivity_at_633_nm": {"ε1": 7.9, "ε2": 13}, "dip_in_reflectance": {"wavelength_nm": 620, "reflectance_percent": 41}, "interband_ε2": {"0.5 eV": 19, "0.75 eV": 19, "1 eV": 19, "1.25 eV": 18, "1.5 eV": 15, "2 eV": 12, "3 eV": 20, "5 eV": 13}, "colour_CIELAB": {"L*": 74, "a*": -6, "b*": -5, "C*": 7}, "sunlight_absorbed_by_an_opaque_piece_percent": 48, "daylight_through_a_10_nm_film_percent": 25, "width_of_hyperbolic_range_eV": 0.0, "absorption_of_a_small_sphere_in_water_um2_per_um3": {"400 to 700 nm": 11, "700 to 1350 nm": 7.5}, "mean_interband_ε2_from_800_to_2500_nm": 19}, "ground_state": {"method": "r²SCAN", "program": "dft", "energy_above_hull_meV_per_atom": 0, "magnetic_order": "none"}, "notes_on_the_results": {"notes": ["The free electrons' plasma energy is 5.05 eV (5.2 across c and 4.6 along c). The plasmon is given for light polarised across c, where the crystal conducts best. That polarisation's ε₁ first rises through zero at 1.53 eV, but with an ε₂ of 17 that is too damped to count as a plasmon. The lowest zero that is sharp, or has little loss, is the plasmon at 14.90 eV.", "Up to 8 eV, the mean ε₂ of the transitions between bands has local peaks of 20 at 0.6 eV and 21 at 2.5 eV. For light polarised across c, the ε₂ of the transitions between bands is already over 1 at 0.3 eV, the lowest energy that is looked at, so no onset is given. A clear window, in which it stays under 1 just above the plasmon, is looked for only where the plasmon lies under 5 eV.", "At 633 nm, depending on the polarisation, it reflects 42% across c and 38% along c, a contrast of 5 points by the unrounded values.", "Between 0.5 and 5 eV, a small sphere of it in water absorbs with its most prominent peak at 1.70 eV, where its cross-section for each volume is 9.9 μm² per μm³ and ε is 2.6 + 15i for the polarisation that absorbs most. By 5 eV that cross-section has risen further, to 42. The sphere's plasmon needs ε₁ near −3.5 and a small ε₂.", "From 3.67 eV to 4.92 eV, ε₁ is negative for one polarisation and positive for another, and that is the widest of several such stretches. But to count as hyperbolic it has to be larger in size than ε₂ in both, and no such range is 0.05 eV wide. Within that stretch it comes nearest at 4.18 eV, where ε is 1.8 + 11i across c and −1.7 + 11i along c."]}, "run_times": {"this_property": ["r²SCAN single point with independent-particle optics (4 atoms, 896 k-points, 26 empty bands): 4.0 min on 4 vCPUs (AMD EPYC)."]}}